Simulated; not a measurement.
{"formula": "Fe2VGa", "space_group": "Fm-3m", "property": "pair of antisites", "of": {"defect": "Fe and V on each other's sites", "charge": 0}, "method": {"name": "r²SCAN supercell, relaxed in a fixed cell", "program": "dft", "known_error": "It wasn't checked against measurement; in seven tests a larger cell changed it by up to 0.34 eV, and may change it by more where the two atoms aren't neighbours or leave their sites."}, "notes": ["Two nearby atoms of unlike elements, from among Fe, Ga and V, were exchanged in an antiferromagnetic supercell of 64 atoms that repeats every 10.0 Å, and all atoms were relaxed in the fixed cell.", "The remaining notes are on the crystal's structure and ground state.", "r²SCAN puts the magnetic metals Cr, Fe and Co too low in energy beside many of their compounds, so one that has been made can seem unstable, most of all where that element is among its competing phases.", "r²SCAN can give a metal moments that are too large, or that the real one lacks, and can choose the wrong order."], "caution": "The crystal's structure or ground state is in some doubt; see the notes after the results.", "values": {"energy_to_exchange_two_nearby_atoms_eV": 0.73}, "structure": {"cell": {"a": 5.794}, "sites": [["Fe", "8c", 0.25, 0.25, 0.25], ["V", "4a", 0, 0, 0], ["Ga", "4b", 0.5, 0.5, 0.5]], "relaxed_in": "r²SCAN", "starting_structure": "a calculated one from the Materials Project"}, "ground_state": {"method": "r²SCAN", "program": "dft", "energy_above_hull_meV_per_atom": 16, "magnetic_order": "antiferromagnetic"}, "notes_on_the_results": {"notes": ["The cheapest pair is Fe–V (2.51 Å), whose exchange takes 0.73 eV.", "The mean distance to the atoms that were nearest to each site goes from 2.51 to 2.55 Å with V on Fe's site and from 2.51 to 2.48 Å with Fe on V's site.", "The exchanged atoms' moments: V +1.5 μB, against +0.0 on its own site; Fe −2.5 μB, against −2.2 on its own site. Each is counted in a sphere whose size follows the atom's shortest bond, so part of a change can come from that. It has a net moment of 2.22 μB.", "A learned potential (PET-OMat) gave DFT its first guesses, and found no other low minimum by pushing the atoms around this pair, leaving aside any in which it goes back. Also relaxed: Fe–Ga (2.51 Å), 0.53 eV higher; Ga–V (2.91 Å), 0.63 eV higher; Ga–V (2.87 Å), 0.76 eV higher.", "The remaining notes are on the crystal's structure and ground state.", "In its magnetic order, a distortion strains the crystal by up to 0.8%, which is averaged out in the structure that is given."]}, "run_times": {"this_property": ["The learned potential PET-OMat, relaxations of a supercell with an antisite pair (64 atoms, 4 defect positions): 25 s on 16 vCPUs (AMD EPYC).", "r²SCAN relaxation in a fixed cell, 5 runs (64 atoms, 3×3×3 k-mesh, spin-polarised): from 14 min to 38 min (both of those: 4 steps) on 16 vCPUs (AMD EPYC), summing to 2.1 h.", "r²SCAN single point, 7 runs (spin-polarised): from 49 s (8 atoms, 1,536 k-points) to 14 min (64 atoms, 3×3×3 k-mesh) on 16 vCPUs (AMD EPYC), summing to 44 min.", "r²SCAN single point, 2 runs (64 atoms, spin-polarised): 16 min (3×3×3 k-mesh) and 58 min (192 k-points) on 32 vCPUs (AMD EPYC).", "r²SCAN single point (8 atoms, 216 k-points, spin-polarised): 47 s on 4 vCPUs (AMD EPYC).", "r²SCAN single point, with its SCF unconverged (64 atoms, 3×3×3 k-mesh, spin-polarised): 39 min on 16 vCPUs (AMD EPYC).", "Together these used 96 vCPU-hours.", "Its runs, timed or not, include those on the perfect crystal."]}}